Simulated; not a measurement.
{"formula": "Ni14CuSi", "space_group": "Amm2", "property": "electric field gradients and quadrupole couplings", "method": {"name": "r²SCAN", "program": "our DFT code", "known_error": "In our tests on 74 crystals, none a known magnet or with a U, 83 quadrupole couplings lay typically 10% from the measured ones, but small ones can be far off, and in four salts with nearly degenerate d orbitals Fe's Mössbauer splittings were mostly 1.6 to 3 times too large."}, "notes": ["The gradients are for atoms at rest. Vzz is the tensor's principal value of largest size. A coupling is the size of eQVzz/h, for the isotope's tabulated quadrupole moment Q (Stone, IAEA, INDC(NDS)-0833, 2021). A site's number counts its element's sites in the structure's order.", "The gradients are those of the magnetic state, whose order, uneven filling of the orbitals or slight distortion can give a site a gradient or an asymmetry that the structure's symmetry forbids. Where it makes a site's atoms differ, the largest is given. An NQR line leaves out the hyperfine field of that order, which would split it.", "The remaining notes are on the crystal's structure and ground state.", "r²SCAN can give a metal moments that are too large, or that the real one lacks, and can choose the wrong order."], "caution": "Some of these results are doubtful; see the notes after them.", "structure": {"cell": {"a": 8.059, "b": 4.938, "c": 8.501}, "sites": [["Ni", "2a", 0, 0, 0], ["Ni", "2a", 0, 0, 0.5005], ["Ni", "4c", 0.2463, 0, 0.1674], ["Ni", "4c", 0.2523, 0, 0.6687], ["Ni", "4d", 0, 0.249, 0.7504], ["Ni", "4e", 0.5, 0.2487, 0.0843], ["Ni", "8f", 0.2512, 0.2479, 0.9174], ["Cu", "2b", 0.5, 0, 0.334], ["Si", "2b", 0.5, 0, 0.8358]], "relaxed_in": "r²SCAN", "starting_structure": "a calculated one from the Alexandria database"}, "values": {"sites": {"Ni1": {"Vzz_1e21_V_per_m2": -0.66, "asymmetry": 0.77, "isotope": "61Ni", "quadrupole_coupling_size_MHz": 2.57, "highest_NQR_line_MHz": 1.41}, "Ni2": {"Vzz_1e21_V_per_m2": 2.25, "asymmetry": 0.38, "isotope": "61Ni", "quadrupole_coupling_size_MHz": 8.83, "highest_NQR_line_MHz": 4.52}, "Ni3": {"Vzz_1e21_V_per_m2": -1.39, "asymmetry": 0.5, "isotope": "61Ni", "quadrupole_coupling_size_MHz": 5.43, "highest_NQR_line_MHz": 2.83}, "Ni4": {"Vzz_1e21_V_per_m2": 0.73, "asymmetry": 0.41, "isotope": "61Ni", "quadrupole_coupling_size_MHz": 2.84, "highest_NQR_line_MHz": 1.46}, "Ni5": {"Vzz_1e21_V_per_m2": -0.97, "asymmetry": 0.65, "isotope": "61Ni", "quadrupole_coupling_size_MHz": 3.81, "highest_NQR_line_MHz": 2.03}, "Ni6": {"Vzz_1e21_V_per_m2": -2.23, "asymmetry": 0.32, "isotope": "61Ni", "quadrupole_coupling_size_MHz": 8.73, "highest_NQR_line_MHz": 4.44}, "Ni7": {"Vzz_1e21_V_per_m2": -1.39, "asymmetry": 0.78, "isotope": "61Ni", "quadrupole_coupling_size_MHz": 5.44, "highest_NQR_line_MHz": 2.99}, "Cu": {"Vzz_1e21_V_per_m2": 3.21, "asymmetry": 0.44, "Vzz_axis": "along b (towards a neighbouring Si)", "isotope": "63Cu", "quadrupole_coupling_size_MHz": 17.1, "highest_NQR_line_MHz": 8.81}, "Si": {"Vzz_1e21_V_per_m2": 1.0, "asymmetry": 0.4}}}, "ground_state": {"method": "r²SCAN", "program": "our DFT code", "energy_above_hull_meV_per_atom": 48, "magnetic_order": "ferromagnetic"}, "notes_on_the_results": {"notes": ["By Löwdin's projections, Cu's d orbitals hold 9.72 electrons, and dxy + dx²−y² − (dxz + dyz)/2 − dz² is +0.05, with z along the axis of Vzz. These counts move charge from anions to cations, so they compare only between sites with like neighbours, and to about 0.03 electron. A positive imbalance makes Vzz more positive, but uneven p orbitals, which aren't counted, often outweigh it.", "The gradient at Ni1, Ni2, Ni3, Ni4, Ni5, Ni6 and Ni7 is less sure than the known error says. In our repeats of gradients over 0.3 × 10²¹ V/m² that passed our other checks, our DFT code's and VASP's sizes differed by over a quarter at 17 of 48 sites of Ni and 12 of 44 of Ir, against 4% of all others.", "At Ni1, Ni2, Ni3, Ni4, Ni5, Ni6, Ni7 and Si, a coarser mesh of k-points may change the gradient by up to a quarter, or by 0.04 × 10²¹ V/m² where it is small."]}, "run_times": {"this_property": ["Our DFT code, r²SCAN single point with electric field gradients, 2 runs (16 atoms, spin-polarised): 4.2 min (1,080 k-points) and 5.8 min (600 k-points) on 16 vCPUs.", "Our DFT code, r²SCAN single point (16 atoms, 1,296 k-points, spin-polarised): 8.4 min on 16 vCPUs (Intel Xeon).", "Together these used 4.9 vCPU-hours."]}}